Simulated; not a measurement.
{"formula": "Cu2B2Se3S", "space_group": "C2", "property": "piezoelectric response", "method": {"name": "r²SCAN, from the Berry phases and stresses of strained cells, the Born charges and the vibrations at Γ, at 0 K", "program": "dft", "known_error": "In our tests of r²SCAN on three crystals like wurtzite, d₃₃ was 2 to 20% from the measured one, and a soft crystal's coefficients, or those whose electrons' and atoms' parts largely cancel, can be much further off."}, "notes": ["The coefficients are the independent ones of one domain, in Voigt's notation, with x along a and y in the plane of a and b. e is for a held strain, and d for a free crystal.", "The remaining notes are on the crystal's structure and ground state.", "r²SCAN puts Cu's and Ag's filled d levels too high, so such a compound's gap is typically 0.6 to 1.1 eV too narrow, and can close."], "caution": "Some of these results are doubtful; see the notes after them.", "structure": {"cell": {"a": 10.737, "b": 5.263, "c": 5.166, "beta": 117.81}, "sites": [["Cu", "4c", 0.1166, 0, 0.8531], ["B", "4c", 0.1214, 0.4779, 0.3818], ["Se", "2a", 0, 0.6847, 0], ["Se", "4c", 0.2494, 0.233, 0.2929], ["S", "2b", 0, 0.29, 0.5]], "relaxed_in": "r²SCAN", "starting_structure": "a calculated one from the Open Quantum Materials Database"}, "values": {"largest_longitudinal_e_C_per_m2": 0.16, "largest_longitudinal_d_pC_per_N": 1.0, "largest_shear_d_pC_per_N": 3.2, "size_of_hydrostatic_d_pC_per_N": 0.4, "largest_longitudinal_g_mV_m_per_N": 11.6, "largest_thickness_coupling_k2_percent": 0.1, "largest_shear_thickness_coupling_k2_percent": 0.4, "largest_clamped_film_e31f_C_per_m2": 0.25, "largest_harvesting_figure_GPa": 0.7, "e_C_per_m2": {"e14": -0.2, "e16": 0.11, "e21": 0.04, "e22": 0.05, "e23": 0.05, "e25": -0.05, "e34": -0.08, "e36": -0.01}, "d_pC_per_N": {"d14": -2.8, "d16": 1.2, "d21": -0.1, "d22": 0.2, "d23": 0.3, "d25": -1.2, "d34": -1.1, "d36": -0.2}, "elastic_constants_GPa": {"C11": 177, "C12": 78.5, "C13": 54.6, "C22": 161, "C23": 76.0, "C33": 174, "C44": 72.3, "C55": 47.3, "C66": 78.8, "C15": -18.9, "C25": 3.7, "C35": 12.8, "C46": -3.3}}, "ground_state": {"method": "r²SCAN", "program": "dft", "energy_above_hull_meV_per_atom": 43, "magnetic_order": "none"}, "notes_on_the_results": {"notes": ["The longitudinal e is largest in size along (x, y, z) = (−0.70, 0.62, 0.37), at +0.16 C/m². Of that, +0.58 comes from the electrons with the atoms held, and −0.42 from the atoms' shifts.", "A plate's most nearly longitudinal thickness vibration has a coupling k² of up to 0.1%, with the plate's normal along (x, y, z) = (−0.70, 0.60, 0.38). Along it, the static permittivity with the cell held is 9.6, and the stiffness against stretching is 206 GPa. A shear thickness vibration's k² is up to 0.4%, with the normal along (x, y, z) = (−0.91, 0.00, 0.41). Its motion is along (x, y, z) = (0.00, 1.00, 0.00), with an e of 0.15 C/m² in size and a stiffness at zero field of 80.1 GPa. The static permittivity along that normal is 9.5.", "In a film that its substrate holds in the plane, the transverse coefficient e₃₁,f, which is the charge on its faces for a stretch in the plane, is up to 0.25 C/m² in size, with the film's normal along (x, y, z) = (0.90, 0.16, 0.40). With that normal, e₃₁,f is +0.25 C/m² for a stretch along (x, y, z) = (−0.19, −0.69, 0.70), against −0.22 for one across that. Of the +0.25, +0.53 comes from the electrons with the atoms held, and −0.28 from the atoms' shifts, to which the vibration at 492 cm⁻¹ (88% B, by kinetic energy) gives −0.22. The harvesting figure e₃₁,f²/ε is up to 0.7 GPa, with the normal along (x, y, z) = (0.91, 0.16, 0.39), where the film's relative permittivity is 9.7.", "In size, the largest longitudinal d is 1.0 pC/N, along (x, y, z) = (−0.67, 0.60, 0.43). The largest voltage coefficient g of a plate with electrodes on its faces, which is d over the free crystal's permittivity, both along its normal, is 11.6 mV m/N, along (x, y, z) = (−0.67, 0.60, 0.43). The largest shear coefficient of any cut is 3.2 pC/N in size, with the field along (x, y, z) = (0.94, 0.00, 0.33), and the shear in the plane normal to the field. The hydrostatic coefficient, which is the polarisation that an equal pressure on all sides gives, is 0.4 pC/N in size. For a field along the polar axis, in whichever sense gives the larger result, the least of the three principal strain coefficients is −0.5 pC/N. That is no further from zero than its error of 0.8 pC/N, so its sign isn't settled.", "The electrons' and the atoms' parts largely cancel, so e and the figures that follow from it are rough."]}, "run_times": {"this_property": ["r²SCAN DFPT Γ-point phonons, permittivity and Born charges with their ground state (8 atoms, 135 k-points, further k-points of its own for the field's response): 98 s on 4 vCPUs (AMD EPYC 9R45).", "r²SCAN single point with Berry-phase polarisation, 5 runs (8 atoms, 7×7×7 k-mesh): 49 to 56 s each on 4 vCPUs (AMD EPYC), summing to 4.4 min.", "r²SCAN single point with Berry-phase polarisation, 4 runs (8 atoms, 7×7×7 k-mesh): 24 to 28 s each on 16 vCPUs (AMD EPYC), summing to 1.8 min.", "Together these used 53 vCPU-minutes."]}}